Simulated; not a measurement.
{"formula": "PbFeF5", "space_group": "C2/c", "property": "relaxed structure and formation energy", "method": {"name": "r²SCAN+U (U = 2.5 eV on Fe)", "program": "dft", "known_error": "On oxides and halides with a U in our tests, it missed measured formation enthalpies by 0.03 eV per atom and volumes by 1% on average. Its competing phases and elements may have used any of our builds. Put on one zero, their energies agreed within 0.13 meV per atom in nine of ten, but about one magnetic run in fifty ended in another state."}, "notes": ["A learned potential took the relaxation's first steps, and DFT finished it. No distortion of lower symmetry was looked for, except any that an order of spins or orbitals brings, so the crystal may be unstable against one.", "The values with spin–orbit coupling rest on a further run, with no atom moved and the spins started along c. All the others leave it out. In our tests on four compounds of Pb, formation energies lay 0.12 eV per atom below measured enthalpies on average without the coupling, and 0.03 below with it.", "The hull is built from a list of measured and predicted phases of these elements, in the same method. Most of those were relaxed by a learned potential and then loosely by DFT, which in a few left the potential's cell as it was.", "The energies of the metals with a U, and of O₂, F₂ and Cl₂, each have a shift that is fitted to measured formation enthalpies.", "In our tests on fluorides of Cr and Co, the method favoured the metal's higher valence by about 0.2 eV per metal atom, which bears on the energy above the hull.", "A label such as F1 counts that element's sites, in the structure's order.", "The formation energy is relative to fcc Pb, Fe's fitted energy and F₂'s fitted energy.", "Our list of phases has no other structure of this formula, so none was compared.", "In our tests on five chlorides and bromides, the gap in r²SCAN with a U was up to 1.5 eV too narrow. We have tested no fluoride, whose gap may be several eV too narrow.", "r²SCAN+U can choose the wrong magnetic order, or give one to a crystal that really has none."], "structure": {"cell": {"a": 8.928, "b": 6.832, "c": 7.845, "beta": 110.97}, "sites": [["Pb", "4e", 0, 0.4658, 0.25], ["Fe", "4a", 0, 0, 0], ["F", "4e", 0, 0.0562, 0.25], ["F", "8f", -0.0328, 0.2803, 0.9484], ["F", "8f", 0.2238, -0.0415, 0.5871]], "relaxed_in": "r²SCAN+U (U = 2.5 eV on Fe)", "before_relaxation": {"source": "a calculated one from the Alexandria database", "space_group": "C2/c", "cell": {"a": 9.516, "b": 6.951, "c": 7.965, "beta": 114.96}, "sites": [["Pb", "4e", 0, 0.4609, 0.25], ["Fe", "4a", 0, 0, 0], ["F", "4e", 0, 0.0599, 0.25], ["F", "8f", 0.0037, 0.2812, 0.9662], ["F", "8f", 0.2208, 0.0058, 0.6122]]}}, "values": {"formation_energy_eV_per_atom": -2.592, "energy_above_hull_meV_per_atom": 35, "band_gap_eV": 2.88, "gap_is_direct": true, "least_direct_gap_eV": 2.88, "density_g_per_cm3": 5.32, "volume_Å3_per_atom": 15.96, "magnetic_order": "antiferromagnetic", "kind_of_order_is_decided_in_this_method": true, "net_moment_μB_per_formula_unit": 0.0, "formation_energy_with_spin_orbit_eV_per_atom": -2.536, "band_gap_with_spin_orbit_eV": 2.85, "dimensions_of_bonding": 3, "is_polar": false, "nearest_neighbours_Å": {"Fe–F": 1.89, "Pb–F": 2.39}, "neighbours": {"Pb": "7 F at 2.39 to 2.80 Å", "Fe": "6 F (2 at 1.89, 2 at 1.96 and 2 at 2.00 Å) [FeF₆ octahedron]", "F1": "2 Fe at 2.00 Å (158° apart) and 1 Pb at 2.80 Å", "F2": "1 Fe at 1.96 Å and 2 Pb at 2.42 and 2.61 Å", "F3": "1 Fe at 1.89 Å and 1 Pb at 2.39 Å (Fe–F–Pb 156°)"}, "shortest_distances_of_other_pairs_Å": {"Pb–Fe": 3.74, "Fe–Fe": 3.92, "Pb–Pb": 3.95}, "lowest_mixture_of_other_formulas": [{"formula": "Pb3Fe2F12", "space_group": "P-1", "share_of_atoms": 0.809, "formation_energy_eV_per_atom": -2.625, "structure_is_from": "the Materials Project"}, {"formula": "FeF3", "space_group": "R-3c", "share_of_atoms": 0.191, "formation_energy_eV_per_atom": -2.638, "structure_is_from": "the Materials Project"}], "energy_above_that_mixture_meV_per_atom": 35}, "notes_on_the_results": {"notes": ["Through its 7 F, Pb shares edges with 2 Pb and 2 Fe, and corners with 4 Fe. Through its 6 F, Fe shares edges with 2 Pb, and corners with 4 Pb and 2 Fe (Fe–F–Fe 158°).", "Occupations of the d shells' natural orbitals, out of 1 for each spin, with U = 2.5 eV on Fe: Fe, majority 0.99 × 5 and minority 0.22, 0.18, 0.09 × 2, 0.07.", "The band gap is direct, at the zone-boundary point k = (1, 0, −0.5). Here k is in the reciprocal axes of the conventional cell."]}, "run_times": {"relaxation_and_ground_state": ["The learned potential PET-OMat, first guess at the structure, which DFT may not use (14 atoms): 11 s on 4 vCPUs (Intel Xeon).", "r²SCAN+U single point, 8 runs (14 atoms): from 11 s (48 k-points, light settings) to 30 s (4×4×4 k-mesh, spin-polarised, light settings) on 4 vCPUs (Intel Xeon), summing to 2.5 min.", "r²SCAN+U single point, 14 runs (spin-polarised): from 8 s (14 atoms, 144 k-points, light settings) to 30 s (28 atoms, 72 k-points, light settings) on 16 vCPUs (Intel Xeon), summing to 4.0 min.", "r²SCAN+U relaxation, 5 runs (14 atoms, spin-polarised): from 10 s (48 k-points, 2 steps) to 53 s (192 k-points, 6 steps) on 16 vCPUs (Intel Xeon), summing to 2.0 min.", "r²SCAN+U single point with band energies, 3 runs (14 atoms, spin-polarised): from 11 s (30 k-points, bands at 16 k-points) to 35 s (192 k-points, bands at 172 k-points) on 16 vCPUs (Intel Xeon), summing to 77 s.", "r²SCAN+U+SOC single point with band energies (14 atoms, 30 k-points, bands at 16 k-points): 15 s on 16 vCPUs (Intel Xeon).", "Together these used 2.2 vCPU-hours."]}}